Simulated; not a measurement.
{"formula": "YScFe4B4", "space_group": "P4/mmm", "property": "orbital make-up of the electronic states", "method": {"name": "r²SCAN, with Löwdin's projections of the states", "program": "our DFT code", "known_error": "In our tests on 61 crystals, our DFT code and VASP agreed within 0.05 eV on a centre and 1 point on a share nine times in ten, but another choice of orbitals often changes a share by 10 to 60% of itself, and typically moves a centre by 0.1 eV, or by 0.3 for an early metal's d and 0.7 for a metal's p."}, "notes": ["Our DFT code projects the states on free atoms' orbitals, made orthogonal by Löwdin's method, and our own script averages over energy, so counts and shares are approximate.", "A shell's centre is the mean energy of the middle 80% of its filled states, over all its element's atoms, and its marks are the means around their 10% and 90% points. Its count includes its share of the bonds, so a formally empty shell has one too.", "Energies are from the Fermi level, and states are counted down to −12 eV, or −17 for Y 4d, Sc 3d and B 2p. A shell may have gaps between its marks, so its centre is a mean and needn't be a level. Weight in a distant band can pull a mark far out, and the centre too.", "Densities of states are of both spins, and are converged to about 5%, except beside narrow peaks and in dips. Those at the Fermi level are averaged over about 0.1 eV, so beside a steep edge they take in its tail.", "The rest of the states lies in shells that aren't named, such as most elements' outer s, or in no orbital, as between the atoms. Most metals' empty p shells aren't projected on, so their neighbours' counts and shares take in part of that weight.", "The d shells of Y and Sc are wide enough to take in part of the neighbours' states, so their weight in the filled states and at the Fermi level can be too high.", "The remaining notes are on the crystal's structure and ground state.", "r²SCAN puts the magnetic metals Cr, Fe and Co too low in energy beside many of their compounds, so one that has been made can seem unstable, most of all where that element is among its competing phases.", "r²SCAN can give a metal moments that are too large, or that the real one lacks, and can choose the wrong order."], "structure": {"cell": {"a": 3.422, "c": 9.544}, "sites": [["Y", "1a", 0, 0, 0], ["Sc", "1d", 0.5, 0.5, 0.5], ["Fe", "4i", 0, 0.5, 0.2634], ["B", "2g", 0, 0, 0.4034], ["B", "2h", 0.5, 0.5, 0.1377]], "relaxed_in": "r²SCAN", "starting_structure": "a calculated one, made by putting other elements into a structure from the Materials Project or the Crystallography Open Database and relaxing it with the learned potential PET-OMat"}, "values": {"filled_shells": {"Y 4d": {"electrons_per_atom": 2.1, "centre_eV": -3.26, "lower_mark_eV": -7.9, "upper_mark_eV": -0.6}, "Sc 3d": {"electrons_per_atom": 1.8, "centre_eV": -2.85, "lower_mark_eV": -7.5, "upper_mark_eV": -0.5}, "Fe 3d": {"electrons_per_atom": 6.7, "centre_eV": -2.73, "lower_mark_eV": -4.9, "upper_mark_eV": -1.0}, "B 2p": {"electrons_per_atom": 2.7, "centre_eV": -3.36, "lower_mark_eV": -6.2, "upper_mark_eV": -1.1}}, "states_at_the_fermi_level_per_eV_per_atom": 0.34, "mean_states_per_eV_per_atom_in_ranges_from_the_fermi_level": {"−1.5 to 0 eV": 0.54, "−0.3 to 0 eV": 0.37, "0 to 0.3 eV": 0.37, "0 to 1.5 eV": 0.65}, "shares_at_the_fermi_level_percent": {"Fe 3d": 51, "B 2p": 21, "Sc 3d": 13, "Y 4d": 9, "the rest": 6}, "states_at_the_fermi_level_per_eV_per_atom_of_its_element": {"Y 4d": 0.32, "Sc 3d": 0.43, "Fe 3d": 0.43, "B 2p": 0.18}}, "ground_state": {"method": "r²SCAN", "program": "our DFT code", "energy_above_hull_meV_per_atom": 60, "magnetic_order": "antiferromagnetic"}, "notes_on_the_results": {"notes": ["Within 1.5 eV of the Fermi level the density of states, per eV and atom and averaged over about 0.1 eV, is highest (1.16) at +1.10 eV. Within 1.5 eV of the Fermi level it is lowest (0.33) at +0.10 eV."]}, "run_times": {"this_property": ["Our DFT code, r²SCAN single point with density of states (20 atoms, 300 k-points, 1,444-point k-mesh for the density of states, spin-polarised): 34 s on 16 vCPUs (AMD EPYC)."]}}